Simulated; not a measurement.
{"formula": "NiPtSi2", "space_group": "P2_1/m", "property": "phonon-limited electrical resistivity", "method": {"name": "Harmonic phonons and their coupling to the electrons by linear response in r²SCAN, without spin–orbit coupling, and then the Boltzmann equation, whose result our own script scales to the converged plasma energy", "program": "dft", "known_error": "In our tests it gave 0.35 to 1.6 times the measured resistivities of 37 compounds, and typically 0.85 times."}, "notes": ["The resistivity is the ordered model's. Scattering by disorder is left out, and can far outweigh the phonons', so the disordered alloy's may be many times higher.", "The mesh of phonons stands for a supercell 12 Å wide. The electrons' smearing of 0.4 eV, with which the phonons were calculated, can hide a weak charge-density wave. For the sums over the Fermi surface, the phonons and their coupling were interpolated onto a much denser mesh.", "The resistivity that is given without an axis is the inverse of the conductivity's mean over directions, the mean free path is a mean too, and the plasma energy a root mean square.", "In our tests on 20 superconductors, λ in r²SCAN was typically 1.5 times the value inferred from experiment."], "caution": "Some of these results are doubtful; see the notes after them.", "values": {"resistivity_300K_microohm_cm": 21, "principal_resistivity_300K_microohm_cm": [17, 21, 27], "directions_of_principal_resistivity": ["along b", "at 2° to a", "at 2° to c"], "resistivity_rise_300K_percent_per_K": 0.38, "resistivity_77K_microohm_cm": 3.0, "resistivity_of_8nm_wire_along_best_of_three_axes_300K_microohm_cm": 32, "current_weighted_mean_free_path_300K_nm": 7.3, "drude_lifetime_300K_fs": 10, "electronic_thermal_conductivity_by_wiedemann_franz_300K_W_per_m_K": 34, "plasma_energy_eV": 4.7, "principal_plasma_energy_eV": [4.2, 4.8, 5.2], "directions_of_principal_plasma_energy": ["at 1° to c", "at 1° to a", "along b"], "root_mean_square_fermi_speed_1e6_m_per_s": 0.54, "states_of_both_spins_at_fermi_level_per_eV_per_atom": 0.4, "electron_phonon_coupling_lambda": 0.43, "transport_electron_phonon_coupling": 0.48, "phonon_energy_below_which_half_of_the_transport_coupling_lies_meV": 17, "phonon_energy_below_which_half_of_the_resistivity_at_77K_lies_meV": 14}, "structure": {"cell": {"a": 5.298, "b": 3.489, "c": 5.858, "beta": 90.32}, "sites": [["Ni", "2e", 0.0045, 0.25, 0.3078], ["Pt", "2e", 0.5011, 0.25, 0.1994], ["Si", "2e", 0.1608, 0.25, 0.918], ["Si", "2e", 0.7023, 0.25, 0.5812]], "relaxed_in": "r²SCAN", "starting_structure": "an ordered model of a disordered alloy, made by putting other elements into a structure from the Materials Project or the Crystallography Open Database and relaxing it with the learned potential PET-OMat"}, "ground_state": {"method": "r²SCAN", "program": "dft", "energy_above_hull_meV_per_atom": 0, "magnetic_order": "none"}, "notes_on_the_results": {"notes": ["The density of states is averaged over much less than 0.1 eV, and a mean over that range differs from it.", "In μΩ cm, the resistivity is 1207 times the transport coupling, λ_tr, over the square of the plasma energy in eV, times 0.93 for how fully 300 K excites the phonons, and times 0.88 for the rest: the current favours the states that scatter least, and the bands change within kT of the Fermi level. The rise with temperature and the value at 77 K are by Ziman's formula, which at 77 K lay 10 to 80% above the full Boltzmann equation in our tests.", "The wire is a square one along b, the best of three directions at right angles, whose walls scatter every electron diffusely. Wires in other directions may differ: in our two tests on cubic metals, they gave up to 7% more in NiAl, and about twice as much in ReO₃.", "The mean free path isn't scaled to the converged plasma energy, and its convergence with the mesh for the Fermi surface wasn't checked. With an eighth of the points on the mesh for the Fermi surface, the resistivity comes out 2% lower, and changes by up to 3% along single directions, and the wire's differs by 10%. The density of states on the mesh for the Fermi surface is 5% above the converged one, so λ is probably about as much too high. The figure that is given for the states at the Fermi level is the converged one, and not the mesh's. The phonons' own mesh wasn't refined. At q = (0, 0, 0.5), q = (0, 0.5, 0), q = (0.5, 0, 0), q = (0.5, 0, −0.5), q = (0.5, 0.5, 0) and q = (0.5, 0.5, −0.5) in the reciprocal axes of the cell that is given, where a distortion would double the primitive cell, the phonons are merely interpolated, so an instability there could be missed.", "The Fermi level lies on a narrow peak, where the density of states is 30% above its mean over about 0.2 eV either way. The smeared phonons don't feel that peak, and scattering would wash it out, so λ may be too high. Spin–orbit coupling is left out, which may matter with Pt."]}, "run_times": {"this_property": ["r²SCAN single point, 2 runs (8 atoms): 8 s (90 k-points) and 14 s (784 k-points) on 4 vCPUs.", "r²SCAN relaxation (8 atoms, 350 k-points, 5 steps): 3 s on one H100 GPU.", "r²SCAN DFPT electron–phonon coupling with its ground state, Boltzmann resistivity and Eliashberg equations (8 atoms, 486 k-points, 18-point q-mesh, 9,216-point fine k- and q-mesh): 62 min on 60 vCPUs (AMD EPYC).", "Together these used 62 vCPU-hours and 3 s of an H100."]}}